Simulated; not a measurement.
{"formula": "LaAl2", "space_group": "Fd-3m", "property": "relaxed structure and ground state", "method": {"name": "HSEsol", "program": "dft", "in_general": "The crystal is relaxed with density functional theory in a plane-wave PAW code, using HSEsol, a hybrid of PBEsol with a quarter of exact exchange at short range, with spin. DFT starts from a learned potential's guess (PET-MAD or PET-OMat) where that lies near the starting structure, and from the starting structure too where the guess goes far. A few collinear magnetic orders are tried wherever a moment survives, and the relaxation keeps the starting symmetry unless such an order lowers it. All this is at 0 K, for perfectly ordered crystals, without zero-point energy, spin–orbit coupling, a Hubbard U or long-range dispersion forces. Here r²SCAN relaxes each crystal first and searches its magnetic orders. HSEsol then relaxes it again on a coarser k-mesh, and its energy is corrected to the usual mesh by the change that r²SCAN shows between the two. In HSE06, where we tested it, that leaves an error of about 2 meV per atom in an insulator, and up to 20 in a metal. Where both functionals give a crystal no moments and a gap of over 0.15 eV, and r²SCAN shows that the coarser mesh displaces its structure, that is corrected in the same way.", "caveats": ["HSEsol keeps HSE06's screening length, which HSE06's authors chose partly by its agreement with 13 solids' measured band gaps."]}, "notes": ["HSEsol began from r²SCAN's result, and ran on a coarser k-mesh. Its energy is corrected to the usual mesh by the change that r²SCAN shows between the two, which in a metal leaves it uncertain by 5 to 20 meV per atom."], "values": {"volume_Å3_per_atom": 21.97, "density_g_per_cm3": 4.86, "formation_energy_eV_per_atom": -0.578, "band_gap_eV": 0.0, "magnetic_order": "none"}, "structure": {"origin_choice": 2, "cell": {"a": 8.078}, "sites": [["La", "8a", 0.125, 0.125, 0.125], ["Al", "16d", 0.5, 0.5, 0.5]], "relaxed_in": "HSEsol", "starting_structure": "a calculated one from the Materials Project", "before_relaxation": {"space_group": "Fd-3m", "origin_choice": 2, "cell": {"a": 8.129}, "sites": [["La", "8a", 0.125, 0.125, 0.125], ["Al", "16d", 0.5, 0.5, 0.5]]}}, "notes_on_the_results": {"notes": ["Relaxed LaAl₂: space group Fd-3m, 6 atoms in the primitive cell, 21.97 Å³ per atom, 4.86 g/cm³", "Neighbours: La has 12 Al at 3.35 Å and 4 La at 3.50 Å. Al has 6 Al at 2.86 Å and 6 La at 3.35 Å [icosahedron].", "Formation energy: −0.578 eV per atom, from double hcp La (space group P6_3/mmc) and fcc Al (space group Fm-3m).", "Magnetism: no moments. No lower state with moments came from a search in r²SCAN.", "r²SCAN had relaxed the crystal to 22.42 Å³ per atom.", "Band gap (HSEsol): none, so it is a metal."]}, "run_times": {"this_calculation": ["r²SCAN single point, 12 runs: from 3 s (6 atoms, 6×6×6 k-mesh, light settings) to 14 s (12 atoms, 108 k-points, spin-polarised, light settings) on 4 vCPUs (Intel Xeon), summing to 79 s.", "r²SCAN relaxation (6 atoms, 7×7×7 k-mesh, 4 steps): 5 s on 4 vCPUs (Intel Xeon).", "HSEsol relaxation (6 atoms, 5×5×5 k-mesh, 4 steps): 69 s on 16 vCPUs (AMD EPYC).", "Together these used 24 vCPU-minutes."]}}